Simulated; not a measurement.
{"formula": "BaCu2Ge3O9·H2O", "space_group": "Cmcm", "property": "infrared spectrum", "method": {"name": "r²SCAN, from the harmonic vibrations at Γ and the Born charges, with those charges from Berry phases, and with the electronic permittivity in HSE06", "program": "dft", "known_error": "In our tests of r²SCAN on 200 measured infrared and Raman lines of 41 crystals, half of the frequencies were within 1.6% and nine in ten within 7%, soft ones worst, but no intensity was compared with a measurement; none of those tests was on a magnet."}, "notes": ["In our tests HSE06's electronic permittivity was 5% below the measured one in MnO, and 7 to 25% below PBEsol+U's in four oxides.", "By symmetry, the optical modes are 14Ag + 10B1g + 7B2g + 14B3g, seen in Raman spectra alone; 18B1u + 18B2u + 13B3u, seen in infrared spectra alone; and 11Au, seen in neither.", "Only a few kinds of bond are examined in naming a mode's motion, so it may also stretch others.", "The lines are at their harmonic, transverse frequencies. Stability away from Γ wasn't calculated. Intensities are areas, averaged over directions and for a mole of the formula as it's written. A relative one has the largest as 100, and is null where symmetry forbids the line. Brackets give the direction of the field that is absorbed. Only the main shares of the kinetic energy are given.", "Harmonic stretches of bonds to H lie several per cent above the real ones.", "The remaining notes are on the crystal's structure and ground state.", "A non-collinear magnetic order, of which none was calculated, may be lower.", "r²SCAN can choose the wrong magnetic order, or give one to a crystal that really has none."], "caution": "The crystal's structure or ground state is in some doubt; see the notes after the results.", "values": {"infrared_active_lines": 49, "strongest_line_cm-1": 3386, "its_intensity_km_per_mol": 2562, "total_intensity_km_per_mol": 12693, "highest_polar_longitudinal_frequency_cm-1": 3415, "lines": [{"frequency_cm-1": 42, "symmetry": "B1g", "relative_intensity": null, "raman_active": true, "kinetic_energy": "Ba 50%, O 48%"}, {"frequency_cm-1": 53, "symmetry": "Au", "relative_intensity": null, "raman_active": false, "kinetic_energy": "Cu 36%, Ge 36%, O 28%"}, {"frequency_cm-1": 65, "symmetry": "B1u (∥ c)", "relative_intensity": 0, "raman_active": false, "kinetic_energy": "Ge 38%, Cu 37%, O 25%"}, {"frequency_cm-1": 69, "symmetry": "Ag", "relative_intensity": null, "raman_active": true, "kinetic_energy": "Ba 91%"}, {"frequency_cm-1": 71, "symmetry": "B2u (∥ b)", "relative_intensity": 3, "raman_active": false, "kinetic_energy": "Ba 60%, O 23%"}, {"frequency_cm-1": 76, "symmetry": "B3u (∥ a)", "relative_intensity": 2, "raman_active": false, "kinetic_energy": "Ba 70%"}, {"frequency_cm-1": 79, "symmetry": "B1g", "relative_intensity": null, "raman_active": true, "kinetic_energy": "O 62%, Ba 33%"}, {"frequency_cm-1": 106, "symmetry": "B3u (∥ a)", "relative_intensity": 0, "raman_active": false, "kinetic_energy": "O 49%, Cu 48%"}, {"frequency_cm-1": 114, "symmetry": "B2u (∥ b)", "relative_intensity": 0, "raman_active": false, "kinetic_energy": "Cu 58%, O 23%"}, {"frequency_cm-1": 114, "symmetry": "B1u (∥ c)", "relative_intensity": 4, "raman_active": false, "kinetic_energy": "Ba 72%, Ge 18%"}, {"frequency_cm-1": 116, "symmetry": "B3g", "relative_intensity": null, "raman_active": true, "kinetic_energy": "Ba 94%"}, {"frequency_cm-1": 116, "symmetry": "Au", "relative_intensity": null, "raman_active": false, "kinetic_energy": "Cu 84%"}, {"frequency_cm-1": 123, "symmetry": "B3u (∥ a)", "relative_intensity": 2, "raman_active": false, "kinetic_energy": "O 44%, Cu 41%"}, {"frequency_cm-1": 131, "symmetry": "B2u (∥ b)", "relative_intensity": 0, "raman_active": false, "kinetic_energy": "O 37%, Cu 37%, Ge 22%"}, {"frequency_cm-1": 132, "symmetry": "B1u (∥ c)", "relative_intensity": 0, "raman_active": false, "kinetic_energy": "Cu 37%, O 35%, Ge 21%"}, {"frequency_cm-1": 132, "symmetry": "B2g", "relative_intensity": null, "raman_active": true, "kinetic_energy": "O 62%, Ge 38%"}, {"frequency_cm-1": 135, "symmetry": "Ag", "relative_intensity": null, "raman_active": true, "kinetic_energy": "O 69%, Ge 29%"}, {"frequency_cm-1": 143, "symmetry": "B1g", "relative_intensity": null, "raman_active": true, "kinetic_energy": "Ge 45%, O 43%"}, {"frequency_cm-1": 150, "symmetry": "B1u (∥ c)", "relative_intensity": 0, "raman_active": false, "kinetic_energy": "O 57%, Cu 24%", "motion": "shifts H₂O groups"}, {"frequency_cm-1": 152, "symmetry": "B3g", "relative_intensity": null, "raman_active": true, "kinetic_energy": "O 84%", "motion": "shifts H₂O groups"}, {"frequency_cm-1": 159, "symmetry": "B1g", "relative_intensity": null, "raman_active": true, "kinetic_energy": "O 89%", "motion": "shifts H₂O groups"}, {"frequency_cm-1": 161, "symmetry": "B3u (∥ a)", "relative_intensity": 1, "raman_active": false, "kinetic_energy": "O 71%, Cu 16%", "motion": "shifts H₂O groups"}, {"frequency_cm-1": 162, "symmetry": "B3g", "relative_intensity": null, "raman_active": true, "kinetic_energy": "Ge 63%, O 34%"}, {"frequency_cm-1": 164, "symmetry": "B3u (∥ a)", "relative_intensity": 0, "raman_active": false, "kinetic_energy": "Cu 41%, O 37%, Ge 19%"}, {"frequency_cm-1": 164, "symmetry": "Ag", "relative_intensity": null, "raman_active": true, "kinetic_energy": "O 78%", "motion": "shifts H₂O groups"}, {"frequency_cm-1": 165, "symmetry": "Au", "relative_intensity": null, "raman_active": false, "kinetic_energy": "Cu 54%, Ge 26%, O 20%"}, {"frequency_cm-1": 174, "symmetry": "B2u (∥ b)", "relative_intensity": 0, "raman_active": false, "kinetic_energy": "O 71%, Ge 17%", "motion": "shifts H₂O groups"}, {"frequency_cm-1": 185, "symmetry": "B3g", "relative_intensity": null, "raman_active": true, "kinetic_energy": "Ge 71%, O 27%"}, {"frequency_cm-1": 198, "symmetry": "Ag", "relative_intensity": null, "raman_active": true, "kinetic_energy": "O 68%, Ge 23%"}, {"frequency_cm-1": 204, "symmetry": "Au", "relative_intensity": null, "raman_active": false, "kinetic_energy": "Cu 74%"}, {"frequency_cm-1": 205, "symmetry": "B3u (∥ a)", "relative_intensity": 0, "raman_active": false, "kinetic_energy": "Cu 74%, O 16%"}, {"frequency_cm-1": 205, "symmetry": "B2u (∥ b)", "relative_intensity": 0, "raman_active": false, "kinetic_energy": "Ge 45%, O 42%"}, {"frequency_cm-1": 209, "symmetry": "B1u (∥ c)", "relative_intensity": 2, "raman_active": false, "kinetic_energy": "Ge 67%, Cu 17%"}, {"frequency_cm-1": 217, "symmetry": "B1u (∥ c)", "relative_intensity": 2, "raman_active": false, "kinetic_energy": "Ge 56%, O 31%"}, {"frequency_cm-1": 221, "symmetry": "B2u (∥ b)", "relative_intensity": 0, "raman_active": false, "kinetic_energy": "Ge 44%, O 43%"}, {"frequency_cm-1": 246, "symmetry": "B2u (∥ b)", "relative_intensity": 10, "raman_active": false, "kinetic_energy": "Cu 51%, O 28%, Ge 20%"}, {"frequency_cm-1": 252, "symmetry": "B2g", "relative_intensity": null, "raman_active": true, "kinetic_energy": "O 65%, Ge 35%"}, {"frequency_cm-1": 256, "symmetry": "B1u (∥ c)", "relative_intensity": 8, "raman_active": false, "kinetic_energy": "Cu 44%, O 31%, Ge 24%"}, {"frequency_cm-1": 260, "symmetry": "Au", "relative_intensity": null, "raman_active": false, "kinetic_energy": "O 85%"}, {"frequency_cm-1": 273, "symmetry": "B3u (∥ a)", "relative_intensity": 24, "raman_active": false, "kinetic_energy": "O 82%, Ge 16%"}, {"frequency_cm-1": 275, "symmetry": "B1g", "relative_intensity": null, "raman_active": true, "kinetic_energy": "O 82%, Ge 18%"}, {"frequency_cm-1": 295, "symmetry": "Ag", "relative_intensity": null, "raman_active": true, "kinetic_energy": "O 86%"}, {"frequency_cm-1": 299, "symmetry": "B3g", "relative_intensity": null, "raman_active": true, "kinetic_energy": "O 95%"}, {"frequency_cm-1": 312, "symmetry": "B1u (∥ c)", "relative_intensity": 14, "raman_active": false, "kinetic_energy": "O 71%, Ge 25%"}, {"frequency_cm-1": 315, "symmetry": "B2u (∥ b)", "relative_intensity": 0, "raman_active": false, "kinetic_energy": "Cu 42%, O 35%, Ge 23%"}, {"frequency_cm-1": 315, "symmetry": "B1u (∥ c)", "relative_intensity": 0, "raman_active": false, "kinetic_energy": "Cu 45%, O 38%, Ge 16%"}, {"frequency_cm-1": 317, "symmetry": "Au", "relative_intensity": null, "raman_active": false, "kinetic_energy": "Ge 70%, Cu 17%"}, {"frequency_cm-1": 322, "symmetry": "B3u (∥ a)", "relative_intensity": 2, "raman_active": false, "kinetic_energy": "Ge 61%, O 22%, Cu 17%"}, {"frequency_cm-1": 333, "symmetry": "Ag", "relative_intensity": null, "raman_active": true, "kinetic_energy": "O 63%, Ge 37%"}, {"frequency_cm-1": 336, "symmetry": "B2u (∥ b)", "relative_intensity": 5, "raman_active": false, "kinetic_energy": "O 76%, Ge 17%"}, {"frequency_cm-1": 362, "symmetry": "B3g", "relative_intensity": null, "raman_active": true, "kinetic_energy": "O 79%, Ge 21%"}, {"frequency_cm-1": 364, "symmetry": "B2g", "relative_intensity": null, "raman_active": true, "kinetic_energy": "O 96%"}, {"frequency_cm-1": 367, "symmetry": "B2u (∥ b)", "relative_intensity": 2, "raman_active": false, "kinetic_energy": "Ge 66%, O 19%, Cu 16%"}, {"frequency_cm-1": 369, "symmetry": "B1g", "relative_intensity": null, "raman_active": true, "kinetic_energy": "O 98%"}, {"frequency_cm-1": 377, "symmetry": "B2g", "relative_intensity": null, "raman_active": true, "kinetic_energy": "O 97%"}, {"frequency_cm-1": 383, "symmetry": "B1g", "relative_intensity": null, "raman_active": true, "kinetic_energy": "O 93%"}, {"frequency_cm-1": 400, "symmetry": "B1u (∥ c)", "relative_intensity": 16, "raman_active": false, "kinetic_energy": "O 58%, Cu 31%"}, {"frequency_cm-1": 410, "symmetry": "Ag", "relative_intensity": null, "raman_active": true, "kinetic_energy": "O 60%, Ge 40%"}, {"frequency_cm-1": 422, "symmetry": "Au", "relative_intensity": null, "raman_active": false, "kinetic_energy": "O 90%", "motion": "stretches Ge–O"}, {"frequency_cm-1": 427, "symmetry": "B3u (∥ a)", "relative_intensity": 5, "raman_active": false, "kinetic_energy": "O 88%", "motion": "stretches Ge–O"}, {"frequency_cm-1": 432, "symmetry": "B2u (∥ b)", "relative_intensity": 5, "raman_active": false, "kinetic_energy": "O 57%, Ge 21%, Cu 21%"}, {"frequency_cm-1": 438, "symmetry": "B3g", "relative_intensity": null, "raman_active": true, "kinetic_energy": "O 95%"}, {"frequency_cm-1": 450, "symmetry": "Ag", "relative_intensity": null, "raman_active": true, "kinetic_energy": "O 90%"}, {"frequency_cm-1": 452, "symmetry": "B1u (∥ c)", "relative_intensity": 21, "raman_active": false, "kinetic_energy": "O 63%, Ge 31%", "motion": "stretches Ge–O"}, {"frequency_cm-1": 470, "symmetry": "B3g", "relative_intensity": null, "raman_active": true, "kinetic_energy": "O 96%"}, {"frequency_cm-1": 473, "symmetry": "Au", "relative_intensity": null, "raman_active": false, "kinetic_energy": "O 76%, Cu 21%"}, {"frequency_cm-1": 473, "symmetry": "B3u (∥ a)", "relative_intensity": 31, "raman_active": false, "kinetic_energy": "O 76%, Cu 21%"}, {"frequency_cm-1": 479, "symmetry": "Ag", "relative_intensity": null, "raman_active": true, "kinetic_energy": "O 92%"}, {"frequency_cm-1": 490, "symmetry": "B2u (∥ b)", "relative_intensity": 24, "raman_active": false, "kinetic_energy": "O 68%, Ge 29%", "motion": "stretches Ge–O"}, {"frequency_cm-1": 506, "symmetry": "B1u (∥ c)", "relative_intensity": 10, "raman_active": false, "kinetic_energy": "O 66%, Ge 19%"}, {"frequency_cm-1": 543, "symmetry": "B2u (∥ b)", "relative_intensity": 0, "raman_active": false, "kinetic_energy": "O 74%"}, {"frequency_cm-1": 545, "symmetry": "B1g", "relative_intensity": null, "raman_active": true, "kinetic_energy": "O 96%"}, {"frequency_cm-1": 547, "symmetry": "B2g", "relative_intensity": null, "raman_active": true, "kinetic_energy": "O 97%"}, {"frequency_cm-1": 561, "symmetry": "B3u (∥ a)", "relative_intensity": 11, "raman_active": false, "kinetic_energy": "O 89%"}, {"frequency_cm-1": 563, "symmetry": "Au", "relative_intensity": null, "raman_active": false, "kinetic_energy": "O 90%"}, {"frequency_cm-1": 578, "symmetry": "B3g", "relative_intensity": null, "raman_active": true, "kinetic_energy": "O 89%", "motion": "stretches Ge–O"}, {"frequency_cm-1": 588, "symmetry": "Ag", "relative_intensity": null, "raman_active": true, "kinetic_energy": "O 95%", "motion": "stretches Ge–O"}, {"frequency_cm-1": 617, "symmetry": "B1u (∥ c)", "relative_intensity": 4, "raman_active": false, "kinetic_energy": "O 68%, H 22%", "motion": "stretches Ge–O"}, {"frequency_cm-1": 638, "symmetry": "B2u (∥ b)", "relative_intensity": 24, "raman_active": false, "kinetic_energy": "O 89%", "motion": "stretches Ge–O"}, {"frequency_cm-1": 694, "symmetry": "B3g", "relative_intensity": null, "raman_active": true, "kinetic_energy": "H 75%, O 23%", "motion": "turns H₂O groups"}, {"frequency_cm-1": 697, "symmetry": "B1u (∥ c)", "relative_intensity": 9, "raman_active": false, "kinetic_energy": "H 68%, O 29%", "motion": "turns H₂O groups"}, {"frequency_cm-1": 708, "symmetry": "B2g", "relative_intensity": null, "raman_active": true, "kinetic_energy": "O 83%, Ge 17%", "motion": "stretches Ge–O"}, {"frequency_cm-1": 709, "symmetry": "B1g", "relative_intensity": null, "raman_active": true, "kinetic_energy": "O 83%, Ge 17%", "motion": "stretches Ge–O"}, {"frequency_cm-1": 716, "symmetry": "Au", "relative_intensity": null, "raman_active": false, "kinetic_energy": "O 82%, Ge 18%", "motion": "stretches Ge–O"}, {"frequency_cm-1": 716, "symmetry": "B3u (∥ a)", "relative_intensity": 50, "raman_active": false, "kinetic_energy": "O 82%, Ge 17%", "motion": "stretches Ge–O"}, {"frequency_cm-1": 735, "symmetry": "B1u (∥ c)", "relative_intensity": 14, "raman_active": false, "kinetic_energy": "O 89%", "motion": "stretches Ge–O"}, {"frequency_cm-1": 748, "symmetry": "B2u (∥ b)", "relative_intensity": 31, "raman_active": false, "kinetic_energy": "O 85%", "motion": "stretches Ge–O"}, {"frequency_cm-1": 761, "symmetry": "B1u (∥ c)", "relative_intensity": 8, "raman_active": false, "kinetic_energy": "O 91%", "motion": "stretches Ge–O"}, {"frequency_cm-1": 764, "symmetry": "Ag", "relative_intensity": null, "raman_active": true, "kinetic_energy": "O 89%", "motion": "stretches Ge–O"}, {"frequency_cm-1": 766, "symmetry": "B3g", "relative_intensity": null, "raman_active": true, "kinetic_energy": "O 83%", "motion": "stretches Ge–O"}, {"frequency_cm-1": 768, "symmetry": "B1g", "relative_intensity": null, "raman_active": true, "kinetic_energy": "H 94%", "motion": "turns H₂O groups"}, {"frequency_cm-1": 768, "symmetry": "B3u (∥ a)", "relative_intensity": 11, "raman_active": false, "kinetic_energy": "H 93%", "motion": "turns H₂O groups"}, {"frequency_cm-1": 790, "symmetry": "B3g", "relative_intensity": null, "raman_active": true, "kinetic_energy": "O 93%", "motion": "stretches Ge–O"}, {"frequency_cm-1": 799, "symmetry": "B2u (∥ b)", "relative_intensity": 0, "raman_active": false, "kinetic_energy": "O 95%", "motion": "stretches Ge–O"}, {"frequency_cm-1": 800, "symmetry": "Ag", "relative_intensity": null, "raman_active": true, "kinetic_energy": "O 96%", "motion": "stretches Ge–O"}, {"frequency_cm-1": 895, "symmetry": "B2g", "relative_intensity": null, "raman_active": true, "kinetic_energy": "H 99%", "motion": "turns H₂O groups"}, {"frequency_cm-1": 895, "symmetry": "Au", "relative_intensity": null, "raman_active": false, "kinetic_energy": "H 99%", "motion": "turns H₂O groups"}, {"frequency_cm-1": 953, "symmetry": "B1u (∥ c)", "relative_intensity": 23, "raman_active": false, "kinetic_energy": "O 95%", "motion": "stretches Ge–O"}, {"frequency_cm-1": 983, "symmetry": "B3g", "relative_intensity": null, "raman_active": true, "kinetic_energy": "O 92%", "motion": "stretches Ge–O"}, {"frequency_cm-1": 1585, "symmetry": "Ag", "relative_intensity": null, "raman_active": true, "kinetic_energy": "H 94%", "motion": "bends H₂O groups"}, {"frequency_cm-1": 1586, "symmetry": "B2u (∥ b)", "relative_intensity": 2, "raman_active": false, "kinetic_energy": "H 94%", "motion": "bends H₂O groups"}, {"frequency_cm-1": 3329, "symmetry": "Ag", "relative_intensity": null, "raman_active": true, "kinetic_energy": "H 96%", "motion": "stretches O–H symmetrically"}, {"frequency_cm-1": 3331, "symmetry": "B2u (∥ b)", "relative_intensity": 11, "raman_active": false, "kinetic_energy": "H 96%", "motion": "stretches O–H symmetrically"}, {"frequency_cm-1": 3386, "symmetry": "B1u (∥ c)", "relative_intensity": 100, "raman_active": false, "kinetic_energy": "H 92%", "motion": "stretches O–H antisymmetrically"}, {"frequency_cm-1": 3410, "symmetry": "B3g", "relative_intensity": null, "raman_active": true, "kinetic_energy": "H 92%", "motion": "stretches O–H antisymmetrically"}]}, "structure": {"cell": {"a": 5.59, "b": 11.025, "c": 13.626}, "sites": [["Ba", "4c", 0, 0.1681, 0.25], ["Cu", "8d", 0.25, 0.25, 0], ["Ge", "4a", 0, 0, 0], ["Ge", "8f", 0, 0.4708, 0.1229], ["O", "4c", 0, 0.4458, 0.25], ["O", "4c", 0, 0.7588, 0.25], ["O", "8f", 0, 0.1523, 0.556], ["O", "8f", 0, 0.3187, 0.0845], ["O", "16h", 0.2418, 0.0531, 0.0934], ["H", "8f", 0, 0.1903, 0.6906]], "relaxed_in": "r²SCAN", "starting_structure": "a calculated one from the Materials Project"}, "ground_state": {"method": "r²SCAN", "program": "dft", "energy_above_hull_meV_per_atom": 0, "magnetic_order": "ferromagnetic", "kind_of_order_is_decided_in_this_method": false}, "notes_on_the_results": {"notes": ["The Born charges, as means over directions and each element's atoms, are 2.76 for Ba, 1.81 for Cu, 3.68 for Ge, −1.87 for O and 0.62 for H. A line's dipole needn't follow from the mean Born charges, since their principal values run from 1.08 to 2.36 for Cu, from −3.90 to −0.77 for O and from 0.23 to 1.25 for H.", "The remaining notes are on the crystal's structure and ground state.", "The magnetic order is undecided, since the lowest states are too close to rank with confidence.", "Without a U, the gap in r²SCAN of a compound with moments on an open d shell can be several times too narrow."]}, "run_times": {"this_property": ["r²SCAN finite-difference Γ-point phonons with their ground state (36 atoms, 48 k-points, spin-polarised): 7.0 min on 16 vCPUs (AMD EPYC).", "r²SCAN single point with Berry-phase polarisation, 37 runs (36 atoms, 108 k-points, spin-polarised): 21 s to 2.6 min each on 16 vCPUs, summing to 55 min.", "HSE06 single point (36 atoms, 12 k-points, spin-polarised): 50 s on 16 vCPUs (Intel Xeon).", "HSE06 DFPT permittivity and Born charges with their ground state (36 atoms, 12 k-points, further k-points of its own for the field's response, spin-polarised): 13 min on 32 vCPUs (Intel Xeon).", "Together these used 24 vCPU-hours."]}}